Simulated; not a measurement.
{"formula": "BaY2Zn3", "space_group": "P4/mmm", "property": "vacancy", "of": {"defect": "Ba vacancy", "charge": 0}, "method": {"name": "r²SCAN supercell, relaxed in a fixed cell", "program": "dft", "known_error": "In 25 pure metals the vacancy's energy was 0.3 eV from the measured one on average and up to 1.1 eV off; no alloy or metallic compound was checked, and of magnetic compounds only two oxides, whose O vacancies were 0.3 and 0.9 eV too high."}, "notes": ["It is in a supercell of 48 atoms that repeats every 10.5 Å.", "Its cell was run without spin, so no moment was looked for."], "caution": "Some of these results are doubtful; see the notes after them.", "values": {"formation_energy_with_its_atom_put_in_its_element_eV": 1.34, "the_same_with_no_atom_moved_eV": 1.74, "element_as": "bcc Ba (space group Im-3m)", "change_of_net_moment_muB": null}, "structure": {"cell": {"a": 3.701, "c": 11.236}, "sites": [["Ba", "1a", 0, 0, 0], ["Y", "2g", 0, 0, 0.3463], ["Zn", "1d", 0.5, 0.5, 0.5], ["Zn", "2h", 0.5, 0.5, 0.2118]], "relaxed_in": "r²SCAN", "starting_structure": "a guess, made by putting other elements into a known structure and scaling its cell"}, "ground_state": {"method": "r²SCAN", "program": "dft", "energy_above_hull_meV_per_atom": 68, "magnetic_order": "none"}, "notes_on_the_results": {"notes": ["Relaxing moves the nearest atoms: 8 Zn by 0.09 Å outwards; 4 Ba by 0.35 Å inwards; 2 Y by 0.07 Å inwards.", "A learned potential (PET-OMat) gave DFT its first guess, and found no other low minimum by pushing the atoms around this vacancy. From the undistorted crystal, DFT reached the same energy.", "The crystal lies above a mixture that has elemental Ba, so Ba's chemical potential in it may be above the element's, which would raise the energy by as much.", "The remaining notes are on the crystal's structure and ground state.", "The crystal's relaxation moved far from the starting structure."]}, "run_times": {"this_property": ["The learned potential PET-OMat, relaxations of a supercell with a vacancy (47 atoms, 1 defect position): 32 s on 16 vCPUs (AMD EPYC).", "r²SCAN relaxation in a fixed cell, 3 runs (3×3×3 k-mesh): from 29 s (48 atoms, 4 steps) to 62 s (47 atoms, 5 steps) on 16 vCPUs (Intel Xeon), summing to 2.1 min.", "r²SCAN single point, 2 runs (6 atoms): 11 s (216 k-points) and 28 s (1,024 k-points) on 4 vCPUs (Intel Xeon).", "r²SCAN single point, 2 runs (47 atoms): 28 s (3×3×3 k-mesh) and 45 s (128 k-points) on 16 vCPUs (Intel Xeon).", "Together these used 64 vCPU-minutes.", "Its runs, timed or not, include those on the perfect crystal, but not any shared ones behind its element's energy."]}}